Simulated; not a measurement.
{"formula": "LiHg2IO6", "space_group": "R-3", "property": "electric field gradients and quadrupole couplings", "method": {"name": "r²SCAN", "program": "dft", "known_error": "These runs use's own PAW data, which differ from the ground state's."}, "notes": ["The gradients are for atoms at rest. Vzz is the tensor's principal value of largest size. A coupling is the size of eQVzz/h, for the isotope's tabulated quadrupole moment Q (Stone, IAEA, INDC(NDS)-0833, 2021).", "Spin–orbit coupling is left out, which can move the gradients at and beside Hg and I. In our tests it moved some heavy elements' by next to nothing, and Bi's in Bi₂Se₃ by over half.", "We haven't compared a gradient at Hg with measurement, so the known error doesn't cover it.", "The remaining notes are on the crystal's structure and ground state.", "The gap in r²SCAN is typically 20 to 30% too narrow, by our tests."], "values": {"sites": {"Li": {"Vzz_1e21_V_per_m2": 0.0}, "Hg": {"Vzz_1e21_V_per_m2": 33.3, "asymmetry": 0.0, "Vzz_axis": "along c", "isotope": "201Hg", "quadrupole_coupling_size_MHz": 311, "highest_NQR_line_MHz": 156}, "I": {"Vzz_1e21_V_per_m2": -0.146, "asymmetry": 0.0, "isotope": "127I", "quadrupole_coupling_size_MHz": 2.44, "highest_NQR_line_MHz": 0.731}, "O": {"Vzz_1e21_V_per_m2": 13.2, "asymmetry": 0.51, "isotope": "17O", "quadrupole_coupling_size_MHz": 8.17, "highest_NQR_line_MHz": 2.34}}}, "structure": {"cell": {"a": 5.523, "c": 13.761}, "sites": [["Li", "3a", 0, 0, 0], ["Hg", "6c", 0, 0, 0.2506], ["I", "3b", 0, 0, 0.5], ["O", "18f", 0.0301, 0.418, 0.2462]], "relaxed_in": "r²SCAN", "starting_structure": "a calculated one from the Alexandria database"}, "ground_state": {"method": "r²SCAN", "program": "dft", "energy_above_hull_meV_per_atom": 0, "magnetic_order": "none"}, "notes_on_the_results": {"notes": ["At Li, Vzz is under 0.005 in size, and is counted as zero."]}, "run_times": {"this_property": ["r²SCAN single point with electric field gradients (10 atoms, 7×7×7 k-mesh): 10 s on 4 vCPUs (Intel Xeon)."]}}